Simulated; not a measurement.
{"defect": "a vacancy of O", "passivant": "F", "place": "2.3 Å into the amorphous InGaZnO₄ from interface 1, amorphous InGaZnO₄ under amorphous SiO₂", "stack": "amorphous SiO₂ on amorphous InGaZnO₄ (model 2)", "series": ["the passivants of one O vacancy (at O106, a vacancy of O) in a stack of amorphous SiO₂ on amorphous InGaZnO₄ (model 2), by the passivant", "F at the O vacancy of amorphous InGaZnO₄ in a stack of amorphous SiO₂ on amorphous InGaZnO₄ (model 2), by its depth at interface 1, amorphous InGaZnO₄ under amorphous SiO₂"], "model": "The clean cell has 245 atoms and is 11.0 × 11.0 Å in the plane. It repeats 14 Å of amorphous InGaZnO₄ and 13 Å of amorphous SiO₂, with no vacuum. The periodic stack has 14 Å of amorphous InGaZnO₄ and 13 Å of amorphous SiO₂, with two abrupt interfaces and no hydrogen. Both glasses were melted and quenched together, with walls to keep their cations from mixing, on the learned potential NEP89, and then annealed on the learned potential PET-MAD, while a restraint kept the layers from polarising along the normal. This one was chosen from 8 that r²SCAN relaxed, by their energies, gaps, built-in fields and odd coordinations. r²SCAN aged it by keeping whichever of 280 local disturbances lowered it, and relaxed its atoms and its period at a fixed area. It is one model of many possible local structures.", "method": "Plane-wave PAW DFT in our DFT code, with waves that fade out about a cutoff of 510 eV and end at 561, the one k-point (¼, ¼, ¼) and 0.01 eV of Gaussian smearing. The meta-GGA r²SCAN and the screened hybrid HSE06 each relaxed all the atoms, at a fixed lattice. The learned potential PET-MAD, which knows no charge, relaxed 52 starts of the bare defect and 50 with the passivant, and proposed their forms. Rough neutral single points, and then the relaxed states' orbitals, suggested which charges could be stable with the Fermi level between about -0.3 and 2.9 eV on HSE06's scale below. No charge past ±4 was tried, nor past ±2 in a cell that differs from the clean one only by an O atom or an added H. r²SCAN relaxed the likeliest forms, and any that were built by rule, with the charge +2, +1, 0 or −1 when bare and +1 or 0 with the passivant. In each charge that the bare defect or the passivated one held, it also relaxed any new form among the lowest two that another learned potential found from those forms and 32 or more distortions. For the bare and the passivated defect that search had two rounds, whose starts and forms are counted together, repeats included. The second had more and other distortions, and handed up to twice as many forms to r²SCAN. In the end, in the model of the images, one Gaussian and its dipole were replaced, unless that gave a lower energy, by three Gaussian charges of either sign, at the defect's centre and 4 Å above and below it, which add up to its own and are fitted to the far atoms' potential. The forms were then ranked again. HSE06 relaxed the lowest of them, and further starts. Each charge's lowest state was then solved again with a free spin and a search for lower electronic states. A charge counts only if it stays at the defect, and its periodic images are removed by this study's own solution of Komsa and Pasquarello's model for layered dielectrics. The single points are only of the charges that HSE06 holds. So small a cell can't show a shallow level. A layer's band edges are calculated apart, in the same functional on a k-mesh, and lined up by the potential at its inner atoms. They are the bulk material's, and lack a thin layer's confinement, though a monolayer's are those of the lone sheet. A crystal's have r²SCAN's shift from spin–orbit coupling, which nothing else has, and a glass's lie in the tails of its bands. No energy has vibrations or temperature.", "known_errors": "Against 10 measured activation energies of H₂'s reaction with dangling bonds and of the H's loss, with zero-point terms, HSE06 was 0.35 eV off on average (16% of their size). That missed our marks, but beat predicting no change between like cases. The others' mean misses were: HISS 0.36 eV (17%), r²SCAN 0.39 eV (18%). At the Si and Ge of a channel, its barriers counted from H₂ in the gas were on average 0.33 eV too low (21%), and its energies to free an H atom 0.48 eV too high (18%). Some of the measured barriers count from H₂ dissolved in the oxide, which could move that first error by 0.1 eV (6%) either way. Those are all in Si, SiGe, SiC or SiO₂, and no other material's, passivant's or step's energy was checked. r²SCAN's anharmonic X–H stretches were on average 2.6% from 12 measured ones, some of them on free surfaces. That failed our check, as it did no better between like cases than predicting no change. Against 10 measured levels of dangling bonds at Si and SiC under SiO₂, HSE06 was 0.58 eV off on average (28% of the gap). That failed our check, as it did no better between like cases than predicting no change. On Si its +1/0 levels were on average 0.31 eV too low (28%), and its 0/−1 levels 0.13 eV too high (12%). On SiC those of a C adatom over a second-layer C, which may not be the measured centre, were 2.01 eV too high (62%). Against 46 measured levels of main-group defects in bulk crystals, placed in the middle of such stacks' channels, HSE06 gave a value for 43, and was 0.13 eV off on average (7% of the gap). That missed our marks, but beat predicting no change between like cases. Against 24 measured levels of transition metals placed likewise, HSE06 was 0.18 eV off on average (13% of the gap). That passed our check. Against 9 measured levels in insulators, which are less surely assigned, HSE06 gave a value for 7, and was 0.54 eV off on average (8% of the insulator's calculated gap), mostly too low. That missed our marks, but beat predicting no change between like cases. Against 36 measured valence offsets at insulators, HSE06 was 0.73 eV off on average (36% of their size), mostly too low. That missed our marks, but beat predicting no change between like cases. HSE06's isotropic hyperfine couplings were a median of 22% from 9 measured ones. That missed our marks, but beat predicting no change between like cases. This stack's HSE06 barrier for holes from amorphous InGaZnO₄ into amorphous SiO₂, as a mean over its interfaces, is 0.48 eV (30%) under one laboratory's measurement. A 4×4 k-mesh moved r²SCAN's formation energies of seven defects by up to 0.03 eV (about 1%) in a stack on Si that is 12 Å wide, and a Si vacancy's by 0.18 eV (about 5%) in one of 11 Å. The search for forms had one round unless the method says two, and it can miss a lower one, above all in a glass. After one round, a harder search put some charge over 0.1 eV lower in r²SCAN in 18 of 70 random defects, by 0.55 eV on average (19% of those formation energies) and up to 1.3. After two, a third round did so in 8 of 50 others, by 0.47 eV on average (23% of those formation energies) and up to 1.0. A state with fewer than two unpaired electrons had our DFT code's light search for lower electronic states, and its standard one lowered none of 180 such states. In 139 defects, VASP's r²SCAN levels on the same structures differed by 0.02 eV on average (0.8% of the first layer's HSE06 gap). In 73 cases drawn at random, a wider search from another seed found a passivated form over 0.1 eV lower in r²SCAN for 21, by up to 3.44 eV (74% of its binding energy). In 69 cases, VASP's r²SCAN binding energy on the same structures differed by 0.03 eV on average (0.5%).", "notes": ["The lone interstitial: In HSE06's charge −1 it brings the new bonds In23–F246, In24–O212, In29–O98, In30–F246 and Zn59–O77. Charge +2 and +1 is lower in part of the gap, with holes in a new bond between two of the stack's anions beside the F. At the valence edge only the ion is used, since such a glass can trap holes in that way by itself.", "Where a charge has rebonded, that goes into its binding and reaction energies too.", "Bare: In HSE06's charge +2 every held start rebonded, so that the defect left the site at which it was made, or spread into the glass. A level to a charge that stayed includes that rearrangement, which needn't be undone when the carrier returns.", "Bare: In HSE06 these atoms have left their sites in the clean stack, by up to 3.5 Å: in charge 0, Ga19 and Zn44. The energies and levels of such a charge include that rearrangement.", "Bare: In charge 0 the atoms ended in different forms in HSE06 and r²SCAN, so part of their difference is one of structure.", "Bare: No vacancy was annealed. An ionic glass can close up around an ionised one, so charge +2 may reach lower forms, which would raise its levels. In two bulk cells of amorphous IGZO, anneals gained 0.5 to 0.9 eV, though much of that may have been the glass's own ageing.", "Bare: A level within about 1 eV of an edge of amorphous InGaZnO₄ may be that of a carrier which the glass traps by itself, beside the defect.", "Bare: At a level outside the gap of amorphous InGaZnO₄, one of the two charges would in time give its carrier to those bands. It stays at the defect here, since this thin cell's gap is wider or its own atoms hold it.", "With the passivant: Other charges were tried only in r²SCAN, which gave none that HSE06 took up. This cell can't show a shallow level.", "The interstitial F that some binding energies count from isn't at the named place in every charge. In HSE06 its charge −1 lies 4.6 Å into the amorphous InGaZnO₄.", "Bare: In HSE06's charge +2 the atoms that have moved or rebonded reach nearly or right across the cell, so that form may need its own periodic images. "], "conventions": "Edges, levels and orbitals count from each functional's own valence edge of amorphous InGaZnO₄, where that layer comes nearest to the bare defect, though a lone interstitial inside that layer counts from the edge at its own place. A built-in field makes that edge vary with depth, which moves any energy that changes the charge. A binding energy is what it takes to remove the passivant, and a reaction energy is negative where passivation gives energy off. An energy at an edge or at mid-gap has the Fermi level there in amorphous InGaZnO₄, and each defect in its lowest held charge. Atoms keep their numbers in the clean stack, added ones follow those, and z runs across the layers. Each near atom is at its periodic image nearest the defect, so a bond may cross the cell's edge. An IAO charge is an atom's charge in our DFT code's intrinsic atomic orbitals.", "band_edges_eV": {"HSE06": {"amorphous InGaZnO₄": {"valence": 0.0, "conduction": 2.62}, "amorphous SiO₂": {"valence": -1.46, "conduction": 6.01}}, "r²SCAN": {"amorphous InGaZnO₄": {"valence": 0.0, "conduction": 1.51}, "amorphous SiO₂": {"valence": -1.45, "conduction": 4.92}}}, "binding_energy_eV": {"against a free F atom": {"with both in charge +1": {"HSE06": 5.86, "r²SCAN": 6.09}, "at the valence edge": {"HSE06": 1.49, "r²SCAN": 2.93}, "at mid-gap": {"HSE06": 2.8, "r²SCAN": 3.68}, "at the conduction edge": {"HSE06": 4.12, "r²SCAN": 4.44}}, "against interstitial F, as found at one place 7.0 Å into the amorphous InGaZnO₄": {"at the valence edge, with that as the fluoride ion": {"HSE06": 0.73, "r²SCAN": 0.94}, "at mid-gap, with that as the fluoride ion": {"HSE06": 0.73, "r²SCAN": 0.94}, "at the conduction edge, with that as the fluoride ion": {"HSE06": 0.73, "r²SCAN": 0.94}}}, "reaction_energy_at_mid-gap_eV": {"exchanging atoms with F₂ molecules": {"HSE06": -2.03, "r²SCAN": -2.83}, "from HF, giving off 1/2 H₂": {"HSE06": 0.88, "r²SCAN": -0.01}}, "effect on the gap of amorphous InGaZnO₄": {"bare, it has the charge +2 across the gap, as a fixed charge or an ionised donor; with the passivant, it has the charge +1 across the gap, as a fixed charge or an ionised donor": ["HSE06", "HISS", "r²SCAN"]}, "lowest_held_charges_as_the_Fermi_level_rises_through_that_gap": {"bare": {"HSE06": ["+2"], "r²SCAN": ["+2"]}, "passivated": {"HSE06": ["+1"], "r²SCAN": ["+1"]}}, "charge_transition_levels_eV": {"bare": {"+2/+1, which are never the lowest together in HSE06": {"HSE06": 4.37, "r²SCAN": 3.16}, "+2/0": {"HSE06": 3.17, "r²SCAN": 2.17}, "+1/0, which are never the lowest together in HSE06": {"HSE06": 1.97, "r²SCAN": 1.19}}, "passivated": "No deep level was found."}, "agreement_of_the_functionals": {"spread_of_the_binding_energy_at_mid-gap": "0.88 eV, or 31% of HSE06's binding energy", "all_give_the_reaction_with_the_elements_one_sign": true, "all_give_one_effect_on_the_gap": true}, "bare_at_mid-gap_in_HSE06": [{"charge": "+2", "net_spin_moment_mu_B": 0, "atoms": [{"atom": "Ga19", "bonds_angstrom": {"O107": 1.832, "O126": 1.833, "O127": 1.843, "O202": 1.94}, "bond_angles_degrees": [91.3, 103.9, 105.6, 108.4, 122.3, 122.8], "iao_charge": 1.1, "iao_charge_in_the_clean_stack": 1.09}, {"atom": "Zn44", "bonds_angstrom": {"O224": 1.899, "O126": 1.932, "O186": 1.951, "O234": 2.079}, "bond_angles_degrees": [81.3, 102.8, 105.0, 114.7, 120.6, 129.0], "iao_charge": 1.53, "iao_charge_in_the_clean_stack": 1.53}, {"atom": "In33", "bonds_angstrom": {"O126": 2.053, "O79": 2.096, "O78": 2.115, "O122": 2.149, "O241": 2.151}, "iao_charge": 1.28, "iao_charge_in_the_clean_stack": 1.25}, {"atom": "Ga6", "bonds_angstrom": {"O120": 1.81, "O131": 1.831, "O113": 1.875, "O202": 1.97}, "bond_angles_degrees": [84.8, 89.7, 111.9, 112.1, 121.4, 131.3], "iao_charge": 1.1, "iao_charge_in_the_clean_stack": 1.08}, {"atom": "O126", "bonds_angstrom": {"Ga19": 1.833, "Zn44": 1.932, "In33": 2.053}, "bond_angles_degrees": [110.9, 120.1, 122.1], "iao_charge": -0.96, "iao_charge_in_the_clean_stack": -0.93}, {"atom": "In32", "bonds_angstrom": {"O107": 2.054, "O82": 2.08, "O105": 2.137, "O96": 2.175, "O234": 2.29}, "iao_charge": 1.21, "iao_charge_in_the_clean_stack": 1.21}, {"atom": "O186", "bonds_angstrom": {"Si157": 1.653, "Zn44": 1.951, "Zn56": 2.098}, "bond_angles_degrees": [91.5, 110.9, 123.1], "iao_charge": -1.14, "iao_charge_in_the_clean_stack": -1.03}, {"atom": "In34", "bonds_angstrom": {"O98": 1.987, "O222": 2.086, "O78": 2.149, "O183": 2.196, "O82": 2.289}, "iao_charge": 1.3, "iao_charge_in_the_clean_stack": 1.29}], "distances_across_the_defect_angstrom": {"Ga19–Zn44": 3.26, "Zn44–In33": 3.28, "Ga19–In33": 3.4}, "new_bonds_angstrom": {"Ga6–O202": 1.97, "Ga19–O126": 1.83, "In28–O134": 2.2, "In32–O96": 2.17, "In33–O126": 2.05, "In36–O192": 2.13, "Zn44–O126": 1.93, "Zn53–O92": 2.14, "Zn56–O186": 2.1, "Zn59–O131": 2.07, "Zn60–O66": 2.17}, "broken_bonds_angstrom": {"Ga6–O126": 3.47, "In32–O126": 4.05, "In33–O186": 3.16, "In34–O192": 3.2, "In36–O87": 3.4, "In38–O96": 3.24, "Zn48–O126": 4.79, "Zn53–O73": 3.4, "Zn56–O131": 3.07, "Zn60–O107": 3.48}, "largest_move_of_a_host_atom_angstrom": {"within 5 Å": 3.37, "beyond": 1.25}, "included_correction_for_periodic_images_eV": 0.31}], "passivated_in_HSE06": [{"charge": "+1", "net_spin_moment_mu_B": 0, "atoms": [{"atom": "F246", "bonds_angstrom": {"Ga19": 1.986, "Zn44": 2.103, "In33": 2.283}, "bond_angles_degrees": [95.0, 124.4, 129.7], "iao_charge": -0.56}], "new_bonds_angstrom": {"Ga19–F246": 1.99, "In33–F246": 2.28, "Zn44–F246": 2.1}, "largest_move_of_a_host_atom_angstrom": {"within 5 Å": 0.23, "beyond": 0.17}, "included_correction_for_periodic_images_eV": 0.08, "near_atoms_angstrom": {"F246": [0.0, 0.0, 0.0], "Ga19": [-0.4, -0.12, -1.94], "Zn44": [1.1, -1.43, 1.08], "In33": [0.74, 1.78, 1.23], "O202": [-1.81, 1.01, -1.81], "O186": [2.05, 0.04, 1.86], "O127": [1.19, 0.48, -2.58], "O234": [1.35, -2.55, -0.53], "O122": [1.86, 2.35, -0.43], "O126": [-2.16, -2.0, -0.81], "O113": [-2.92, 0.88, 0.63], "O78": [-0.71, 3.08, 0.32], "O241": [-0.69, 1.41, 2.78], "O107": [-0.58, -1.73, -2.74], "Ga17": [-2.3, 2.32, -0.47], "Ga6": [-3.24, -0.88, 0.06], "O224": [0.15, -2.87, 1.84]}}], "charges_tried_and_not_held_with_the_passivant": {"r²SCAN": {"0": "an electron lay in the stack's own empty states, wholly or in part"}}, "run_times": ["r²SCAN relaxation in our DFT code, 51 runs (244 to 246 atoms): 64 to 1,120 s each on 16 vCPUs (AMD EPYC, Intel Xeon).", "search of the defect's forms with the learned potential PET-MAD, 6 runs (244 to 246 atoms): 205 to 716 s each on 16 vCPUs (AMD EPYC).", "r²SCAN single point with a search for lower states in our DFT code, 11 runs (244 to 246 atoms): 119 to 675 s each on 16 vCPUs (AMD EPYC, Intel Xeon).", "r²SCAN rough single points on the proposed forms in our DFT code, 11 runs (244 to 246 atoms): 69 to 162 s each on 16 vCPUs (AMD EPYC, Intel Xeon).", "relaxations with a learned potential, and not DFT, 13 runs (244 to 246 atoms): 8 to 19 s each on one shared H100.", "HSE06 relaxation in our DFT code (245 atoms): 499 s on 16 vCPUs (AMD EPYC).", "HSE06 single point with a search for lower states in our DFT code, 7 runs (244 to 246 atoms): 33 to 57 s each on one H200.", "HSE06 relaxation in our DFT code, 9 runs (244 to 246 atoms): 20 to 57 s each on one H200.", "HISS single point with a search for lower states in our DFT code, 5 runs (244 to 245 atoms): 55 to 92 s each on one H200.", "TASK single point with a search for lower states in our DFT code, 4 runs (244 to 245 atoms): 170 to 432 s each on 16 vCPUs (AMD EPYC, Intel Xeon).", "HSE06 relaxation in our DFT code, 2 runs (246 atoms): 22 to 42 s each on one H100.", "HSE06 single point with a search for lower states in our DFT code (246 atoms): 39 s on one H100."]}